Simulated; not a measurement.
{"formula": "SrAg2Zn", "space_group": "Cmcm", "property": "electric field gradients and quadrupole couplings", "method": {"name": "r²SCAN", "program": "dft", "known_error": "In our tests on 74 crystals, 83 quadrupole couplings of various elements lay typically 10% from the measured ones, and within 25% four times in five, though small ones can be far off."}, "notes": ["The gradients are for atoms at rest. Vzz is the tensor's principal value of largest size. A coupling is the size of eQVzz/h, for the isotope's tabulated quadrupole moment Q (Stone, IAEA, INDC(NDS)-0833, 2021). A site's number counts its element's sites in the structure's order."], "caution": "Some of these results are doubtful; see the notes after them.", "values": {"sites": {"Sr": {"Vzz_1e21_V_per_m2": -0.79, "asymmetry": 0.05, "isotope": "87Sr", "quadrupole_coupling_size_MHz": 5.79, "highest_NQR_line_MHz": 0.965}, "Ag1": {"Vzz_1e21_V_per_m2": 9.52, "asymmetry": 0.49}, "Ag2": {"Vzz_1e21_V_per_m2": -1.97, "asymmetry": 0.94}, "Zn": {"Vzz_1e21_V_per_m2": -1.43, "asymmetry": 0.23, "Vzz_axis": "along b (towards a neighbouring Ag)", "isotope": "67Zn", "quadrupole_coupling_size_MHz": 4.21, "highest_NQR_line_MHz": 1.25}}}, "structure": {"cell": {"a": 4.372, "b": 19.057, "c": 4.545}, "sites": [["Sr", "4c", 0, 0.1055, 0.25], ["Ag", "4c", 0, 0.4596, 0.25], ["Ag", "4c", 0, 0.7489, 0.25], ["Zn", "4c", 0, 0.3234, 0.25]], "relaxed_in": "r²SCAN", "starting_structure": "a calculated one from the Alexandria database"}, "ground_state": {"method": "r²SCAN", "program": "dft", "energy_above_hull_meV_per_atom": 26, "magnetic_order": "none"}, "notes_on_the_results": {"notes": ["At Zn, a coarser mesh of k-points changes the gradient by 6%.", "At Sr, Ag1 and Ag2, a coarser mesh of k-points may change the gradient by up to a quarter, or by 0.04 × 10²¹ V/m² where it is small.", "Where the asymmetry is near 1, Vzz's sign and axis say little."]}, "run_times": {"this_property": ["r²SCAN single point with electric field gradients, 2 runs (8 atoms): 11 s (1,050 k-points) and 37 s (2,400 k-points) on 16 vCPUs."]}}